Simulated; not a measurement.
{"formula": "Mn3Ir", "space_group": "P4/mmm", "property": "electric field gradients and quadrupole couplings", "method": {"name": "r²SCAN", "program": "dft", "known_error": "These runs use the DFT code's usual PAW data, as the ground state did."}, "notes": ["The gradients are for atoms at rest. Vzz is the tensor's principal value of largest size. A coupling is the size of eQVzz/h, for the isotope's tabulated quadrupole moment Q (Stone, IAEA, INDC(NDS)-0833, 2021). A site's number counts its element's sites in the structure's order.", "Spin–orbit coupling is left out, which can move the gradients at and beside Ir. In our tests it moved some heavy elements' by next to nothing, and Bi's in Bi₂Se₃ by over half.", "The gradients are those of the magnetic state, whose order, uneven filling of the orbitals or slight distortion can give a site a gradient or an asymmetry that the structure's symmetry forbids. Where it makes a site's atoms differ, the largest is given. An NQR line leaves out the hyperfine field of that order, which would split it.", "The remaining notes are on the crystal's structure and ground state.", "r²SCAN can give a metal moments that are too large, or that the real one lacks, and can choose the wrong order.", "r²SCAN's large moments on Mn made several metals' volumes over 5% too large in our tests."], "caution": "Some of these results are doubtful; see the notes after them.", "values": {"sites": {"Mn1": {"Vzz_1e21_V_per_m2": 1.83, "asymmetry": 0.0, "isotope": "55Mn", "quadrupole_coupling_size_MHz": 14.6, "highest_NQR_line_MHz": 4.38}, "Mn2": {"Vzz_1e21_V_per_m2": 3.36, "asymmetry": 0.05, "isotope": "55Mn", "quadrupole_coupling_size_MHz": 26.8, "highest_NQR_line_MHz": 8.03}, "Ir": {"Vzz_1e21_V_per_m2": -3.37, "asymmetry": 0.0, "Vzz_axis": "along c", "isotope": "191Ir", "quadrupole_coupling_size_MHz": 66.4, "highest_NQR_line_MHz": 33.2}}}, "structure": {"cell": {"a": 3.859, "c": 3.732}, "sites": [["Mn", "1a", 0, 0, 0], ["Mn", "2e", 0, 0.5, 0.5], ["Ir", "1c", 0.5, 0.5, 0]], "relaxed_in": "r²SCAN", "starting_structure": "a calculated one from the Alexandria database"}, "ground_state": {"method": "r²SCAN", "program": "dft", "energy_above_hull_meV_per_atom": 0, "magnetic_order": "ferrimagnetic"}, "notes_on_the_results": {"notes": ["By Löwdin's projections in the DFT code, Ir's d orbitals hold 8.24 electrons, and dxy + dx²−y² − (dxz + dyz)/2 − dz² is −0.01, with z along the axis of Vzz. These counts move charge from anions to cations, so they compare only between sites with like neighbours, and to about 0.03 electron. A positive imbalance makes Vzz more positive, but uneven p orbitals, which aren't counted, often outweigh it.", "The gradient at Ir is less sure than the known error says.", "At Mn1 and Mn2, a coarser mesh of k-points may change the gradient by up to a quarter, or by 0.04 × 10²¹ V/m² where it is small.", "The remaining notes are on the crystal's structure and ground state.", "The crystal's relaxation moved far from the starting structure.", "The crystal's relaxation began in space group Cmmm with 4 atoms in the primitive cell, and ended within 0.03 Å of the higher symmetry of space group P4/mmm.", "A non-collinear magnetic order, of which none was calculated, is likely to be lower."]}, "run_times": {"this_property": ["r²SCAN single point with electric field gradients (4 atoms, 17,640 k-points, spin-polarised): 4.4 min on 4 vCPUs (Intel Xeon).", "r²SCAN single point with electric field gradients on a coarser k-mesh as a check (4 atoms, 6,750 k-points, spin-polarised): 71 s on 4 vCPUs (Intel Xeon).", "r²SCAN single point (4 atoms, 3,718 k-points, spin-polarised): 82 s on 4 vCPUs (AMD EPYC).", "Together these used 28 vCPU-minutes."]}}